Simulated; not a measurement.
{"material": "amorphous SiO₂/largely crystalline HfO₂ with an oxide layer of 75% Lu and 25% Ba", "family": "dipole layers between amorphous silica and largely crystalline hafnia", "design": {"dopant": "Lu", "codopant": "Ba", "share": 25}, "added_cations_1e14_per_cm2": {"Ba": 1.81, "Lu": 5.44}, "method": "Learned potentials made this structure. NEP89 quenched the two films, and PET-MAD relaxed them, and then, with every mass set to 25 u, melted the middle of the stack at 5000 K, held it at 3200 K for 4.5 ps, cooled it to 1400 K in 9 ps and then to 100 K, and relaxed it. r²SCAN at 500 eV (PAW, Γ point, dipole correction) then relaxed it for up to 12 steps, towards 0.12 eV/Å. Atoms tagged 0 stayed where the potentials put them, and those tagged 2 moved as one body. The undoped stacks' and crystalline oxides' values were calculated beforehand in the DFT code, with the same PAW files. A threshold shift is the vacuum step of a blank, which is the same stack with a layer of HfO₂, less this stack's.", "check_against_measurements": "This method missed its check: for six elements, differences between mean shifts were 0.32 V off, where 0.25 was allowed and predicting no change gives 0.44. That supports a large change's direction, and not its size. The other quantities are unchecked. No measured shift was compared for Ba. No measured shift was compared for Lu.", "limits": "There is no silicon channel, gate metal or fixed charge, and the layer was put at the interface by hand. The potentials have no explicit long-range electrostatics. PET-MAD's energies favour large dipoles more than r²SCAN's do, so it probably exaggerates differences between layers. The slab's free faces can set its gap. The melt's height is fixed by an assumed volume for each oxide, which the added thickness mostly repeats.", "note": "This is one small glass. Its step scatters from glass to glass by 0.6 to 1.2 V, depending on the layer, so only the mean of many is a prediction. A state's shares are as the DFT code divides it among the atoms, and another division would give other shares.", "zero_of_the_shifts": "The blank only adds HfO₂ to HfO₂, which should shift nothing, yet its vacuum step lies 0.26 ± 0.05 V from that of the stack with no layer, for an unknown cause. So the zero of these shifts is unsure by about that much, and those from the blank were mostly more negative than the measured ones.", "threshold_shift_of_all_cells_V": {"mean": -0.548, "standard_error": 0.073, "cells": 128, "mean_from_the_stack_with_no_layer": -0.284}, "r2SCAN": {"vacuum_step_hafnia_less_silica_eV": -0.538, "slab_gap_eV": 3.268, "highest_filled_state_shares": {"Si": 0.04, "O": 0.95, "Hf": 0.0, "Lu": 0.0, "Ba": 0.01}, "lowest_empty_state_shares": {"Si": 0.02, "O": 0.45, "Hf": 0.03, "Lu": 0.49, "Ba": 0.01}, "threshold_shift_V": -1.604, "largest_force_left_eV_per_angstrom": 0.083, "dopants": {"Ba": {"effective_coordination_number": 5.57, "oxygen_bond_angstrom": 2.751, "share_of_its_oxygens_on_Si": 0.85, "share_of_its_oxygens_on_Hf": 0.23}, "Lu": {"effective_coordination_number": 4.91, "oxygen_bond_angstrom": 2.186, "share_of_its_oxygens_on_Si": 0.46, "share_of_its_oxygens_on_Hf": 0.58}}, "Si_O_Si_bridges": 40, "oxygens_on_one_Si": 16, "O_O_bonds": 0}, "structure_from_the_learned_potentials": {"cell_angstrom": [10.5, 10.5, 29.0], "elements": "Si Si O O O Si O Si Si O O Si O O Si O O O O O O Si O O Si Si Si Si O O O Si O O O O Si O Si O O O O O Si O O O Si O O Si O Si O O Si O O O Si O Si O O O O O Si O Si O Hf O Hf O O O O O O O O O Hf Hf Hf Hf O O O O O O O Hf Hf Hf O O O O O Hf Hf O O O O Hf O Hf O O O Hf O Hf Hf O Hf O O Hf O O O O Hf Hf Hf O Hf O O O O O Hf O Hf O O O Lu Ba O O O O O O Lu Lu Lu O O O O Lu Lu Ba O", "tags": "1101001110111000010010110100001001100010000000110111110001011111001110111111111111212121212221121122212222212222121221221212122121211121211112221111111111111111111", "positions_angstrom": [[5.455, 3.373, 12.177], [5.612, 7.433, 9.28], [6.332, 1.3, 5.02], [0.118, 2.204, 12.396], [5.314, 8.679, 8.228], [4.929, 1.329, 5.874], [4.119, 9.367, 14.296], [7.312, 3.374, 10.092], [1.114, 7.662, 12.307], [9.841, 3.925, 6.748], [6.512, 2.083, 9.504], [9.293, 10.425, 15.106], [1.934, 5.239, 9.496], [1.359, 10.039, 5.267], [8.41, 9.022, 7.214], [3.289, 8.158, 5.447], [5.456, 6.79, 6.244], [6.102, 4.201, 10.886], [3.045, 9.826, 7.46], [9.927, 9.384, 6.786], [4.37, 6.521, 9.828], [8.284, 3.799, 7.209], [0.08, 4.382, 11.02], [8.742, 9.524, 13.845], [10.483, 0.13, 5.912], [8.763, 8.117, 13.029], [7.74, 1.018, 5.795], [6.879, 6.454, 6.938], [4.402, 2.863, 5.954], [0.426, 1.409, 6.782], [0.919, 8.22, 10.853], [3.821, 6.833, 6.226], [3.861, 0.31, 5.184], [1.734, 8.775, 13.347], [8.352, 3.07, 11.282], [8.003, 7.577, 6.61], [0.567, 2.962, 7.174], [3.082, 6.84, 7.705], [1.234, 3.847, 10.013], [7.867, 2.301, 6.781], [8.279, 9.181, 8.806], [9.19, 0.723, 5.041], [6.716, 6.516, 8.557], [3.444, 5.372, 5.6], [4.472, 10.071, 8.233], [1.948, 3.514, 6.599], [9.346, 9.353, 16.313], [4.463, 0.252, 9.709], [2.856, 9.693, 5.83], [6.296, 2.973, 16.184], [5.264, 1.797, 11.746], [3.295, 5.736, 8.857], [6.409, 8.006, 10.539], [7.099, 1.581, 16.552], [8.104, 3.951, 8.801], [0.556, 2.949, 8.792], [3.469, 4.04, 6.55], [1.932, 6.254, 12.546], [7.447, 10.14, 6.576], [7.615, 7.033, 13.404], [5.76, 0.992, 10.441], [3.732, 9.017, 11.713], [9.714, 3.482, 12.114], [8.706, 8.616, 11.454], [3.98, 4.497, 8.055], [5.157, 0.792, 7.408], [2.311, 2.865, 10.649], [6.941, 10.448, 10.759], [3.111, 9.624, 13.052], [7.414, 4.981, 6.513], [7.659, 9.072, 10.349], [6.141, 0.313, 16.812], [7.849, 6.394, 19.739], [0.433, 10.248, 18.702], [7.666, 1.228, 19.881], [3.792, 1.521, 15.452], [2.452, 0.057, 20.047], [7.908, 7.59, 18.15], [7.532, 2.164, 18.051], [0.176, 0.679, 14.92], [6.961, 5.146, 18.49], [2.357, 10.033, 16.712], [2.456, 9.452, 23.971], [5.879, 7.46, 20.117], [2.453, 2.767, 22.446], [2.838, 3.692, 18.598], [5.953, 8.016, 22.451], [9.522, 8.839, 18.164], [4.204, 6.613, 21.965], [4.072, 4.478, 17.03], [9.455, 9.448, 23.976], [7.703, 9.135, 22.158], [2.453, 1.391, 23.918], [9.524, 5.306, 19.714], [1.321, 2.447, 17.974], [4.206, 0.102, 23.543], [2.285, 9.108, 18.568], [4.301, 10.135, 16.129], [2.454, 6.642, 23.921], [0.704, 9.135, 22.155], [0.707, 6.614, 21.964], [5.284, 8.297, 16.474], [0.704, 3.885, 22.153], [5.954, 2.768, 22.446], [7.705, 0.101, 23.544], [2.451, 4.2, 23.972], [7.702, 6.615, 21.965], [4.546, 4.621, 19.524], [4.203, 1.364, 21.962], [7.704, 5.351, 23.544], [0.706, 1.363, 21.96], [9.454, 2.767, 22.445], [3.568, 7.284, 18.137], [5.955, 4.196, 23.975], [9.501, 2.114, 20.268], [4.203, 5.351, 23.546], [7.705, 1.363, 21.961], [4.293, 6.548, 16.347], [0.705, 5.351, 23.543], [9.454, 6.638, 23.918], [0.844, 1.403, 19.753], [4.204, 3.886, 22.157], [2.411, 7.807, 20.358], [9.454, 8.017, 22.45], [2.488, 2.607, 20.327], [4.207, 9.138, 22.154], [9.454, 1.387, 23.914], [2.115, 5.306, 19.501], [2.455, 8.018, 22.448], [4.295, 0.912, 19.87], [0.705, 0.102, 23.542], [4.242, 2.182, 18.324], [4.019, 6.48, 19.881], [10.197, 7.306, 13.185], [5.953, 9.445, 23.98], [6.067, 2.567, 20.219], [9.455, 4.198, 23.973], [8.164, 10.138, 18.836], [5.89, 3.574, 18.308], [5.551, 5.604, 15.048], [0.553, 6.493, 19.876], [5.955, 1.386, 23.913], [7.705, 3.886, 22.156], [5.951, 6.637, 23.92], [7.512, 5.115, 14.286], [1.557, 0.004, 10.39], [4.222, 9.868, 18.413], [9.447, 4.406, 13.459], [6.418, 3.556, 13.455], [8.229, 1.152, 15.501], [2.707, 6.484, 15.289], [6.025, 10.462, 20.121], [6.256, 9.036, 18.41], [4.489, 3.537, 15.046], [2.175, 2.594, 12.743], [2.65, 0.649, 12.822], [9.458, 7.874, 20.3], [1.988, 3.563, 14.717], [4.05, 3.888, 12.79], [1.675, 1.528, 15.989], [1.161, 5.518, 14.303], [4.645, 6.905, 12.66], [0.727, 7.645, 18.205]]}, "structure_after_r2SCAN": {"cell_angstrom": [10.5, 10.5, 29.0], "elements": "Si Si O O O Si O Si Si O O Si O O Si O O O O O O Si O O Si Si Si Si O O O Si O O O O Si O Si O O O O O Si O O O Si O O Si O Si O O Si O O O Si O Si O O O O O Si O Si O Hf O Hf O O O O O O O O O Hf Hf Hf Hf O O O O O O O Hf Hf Hf O O O O O Hf Hf O O O O Hf O Hf O O O Hf O Hf Hf O Hf O O Hf O O O O Hf Hf Hf O Hf O O O O O Hf O Hf O O O Lu Ba O O O O O O Lu Lu Lu O O O O Lu Lu Ba O", "tags": "1101001110111000010010110100001001100010000000110111110001011111001110111111111111212121212221121122212222212222121221221212122121211121211112221111111111111111111", "positions_angstrom": [[5.571, 3.301, 12.197], [5.617, 7.434, 9.29], [6.332, 1.3, 5.02], [0.242, 2.118, 12.315], [5.314, 8.679, 8.228], [4.929, 1.329, 5.874], [4.277, 9.362, 14.192], [7.379, 3.313, 10.096], [1.279, 7.539, 12.226], [9.841, 3.925, 6.748], [6.586, 2.016, 9.513], [9.519, 10.303, 15.086], [1.926, 5.238, 9.465], [1.359, 10.039, 5.267], [8.41, 9.022, 7.214], [3.289, 8.158, 5.447], [5.456, 6.79, 6.244], [6.182, 4.141, 10.902], [3.045, 9.826, 7.46], [9.927, 9.384, 6.786], [4.389, 6.496, 9.825], [8.284, 3.799, 7.209], [0.119, 4.353, 11.021], [8.939, 9.424, 13.823], [10.483, 0.13, 5.912], [8.924, 8.026, 12.99], [7.74, 1.018, 5.795], [6.879, 6.454, 6.938], [4.402, 2.863, 5.954], [0.426, 1.409, 6.782], [1.051, 8.097, 10.775], [3.821, 6.833, 6.226], [3.861, 0.31, 5.184], [1.934, 8.656, 13.235], [8.442, 2.988, 11.266], [8.003, 7.577, 6.61], [0.567, 2.962, 7.174], [3.082, 6.84, 7.705], [1.27, 3.838, 10.003], [7.867, 2.301, 6.781], [8.279, 9.181, 8.806], [9.19, 0.723, 5.041], [6.716, 6.516, 8.557], [3.444, 5.372, 5.6], [4.472, 10.071, 8.233], [1.948, 3.514, 6.599], [9.612, 9.219, 16.284], [4.5, 0.241, 9.714], [2.856, 9.693, 5.83], [6.49, 2.846, 16.176], [5.354, 1.739, 11.767], [3.299, 5.739, 8.858], [6.467, 7.946, 10.543], [7.301, 1.452, 16.534], [8.104, 3.951, 8.801], [0.556, 2.949, 8.792], [3.469, 4.04, 6.55], [2.084, 6.123, 12.478], [7.447, 10.14, 6.576], [7.792, 6.938, 13.403], [5.812, 0.934, 10.448], [3.968, 8.83, 11.623], [9.813, 3.395, 12.092], [8.793, 8.559, 11.424], [3.98, 4.497, 8.055], [5.157, 0.792, 7.408], [2.375, 2.881, 10.629], [6.986, 10.389, 10.79], [3.3, 9.513, 12.898], [7.414, 4.981, 6.513], [7.698, 9.016, 10.361], [6.333, 0.184, 16.755], [8.1, 6.278, 19.74], [0.66, 10.132, 18.723], [7.905, 1.094, 19.882], [3.937, 1.429, 15.423], [2.689, -0.064, 20.064], [8.148, 7.466, 18.145], [7.734, 2.014, 18.039], [0.401, 0.56, 14.856], [7.222, 4.998, 18.52], [2.57, 9.926, 16.717], [2.706, 9.305, 23.982], [6.125, 7.331, 20.117], [2.703, 2.621, 22.457], [3.066, 3.57, 18.621], [6.203, 7.87, 22.462], [9.757, 8.731, 18.156], [4.454, 6.466, 21.976], [4.24, 4.368, 17.023], [9.705, 9.301, 23.987], [7.953, 8.988, 22.17], [2.703, 1.244, 23.929], [9.781, 5.205, 19.683], [1.544, 2.332, 17.996], [4.456, -0.045, 23.554], [2.525, 9.002, 18.584], [4.483, 10.025, 16.057], [2.704, 6.495, 23.932], [0.954, 8.988, 22.167], [0.957, 6.467, 21.976], [5.425, 8.186, 16.414], [0.954, 3.738, 22.164], [6.204, 2.621, 22.457], [7.955, -0.046, 23.555], [2.701, 4.053, 23.983], [7.952, 6.468, 21.976], [4.782, 4.495, 19.521], [4.453, 1.217, 21.973], [7.954, 5.204, 23.556], [0.956, 1.216, 21.971], [9.704, 2.62, 22.456], [3.81, 7.16, 18.154], [6.205, 4.049, 23.986], [9.739, 1.972, 20.281], [4.453, 5.205, 23.558], [7.955, 1.216, 21.972], [4.443, 6.431, 16.34], [0.955, 5.204, 23.554], [9.704, 6.491, 23.93], [1.081, 1.277, 19.772], [4.454, 3.739, 22.169], [2.663, 7.687, 20.369], [9.704, 7.87, 22.461], [2.736, 2.477, 20.34], [4.457, 8.991, 22.165], [9.704, 1.24, 23.925], [2.354, 5.183, 19.52], [2.705, 7.871, 22.46], [4.534, 0.786, 19.875], [0.955, -0.045, 23.553], [4.48, 2.067, 18.336], [4.27, 6.356, 19.894], [10.36, 7.22, 13.107], [6.203, 9.299, 23.991], [6.316, 2.436, 20.225], [9.705, 4.051, 23.984], [8.385, 10.025, 18.791], [6.122, 3.446, 18.324], [5.727, 5.5, 15.071], [0.805, 6.388, 19.887], [6.205, 1.239, 23.924], [7.955, 3.739, 22.167], [6.201, 6.49, 23.932], [7.675, 5.022, 14.31], [1.349, -0.029, 10.408], [4.445, 9.763, 18.411], [9.584, 4.29, 13.462], [6.564, 3.481, 13.45], [8.463, 1.026, 15.512], [2.879, 6.35, 15.242], [6.266, 10.332, 20.109], [6.467, 8.917, 18.375], [4.656, 3.427, 15.058], [2.327, 2.466, 12.707], [2.79, 0.509, 12.571], [9.699, 7.759, 20.307], [2.11, 3.431, 14.692], [4.171, 3.813, 12.823], [1.849, 1.424, 16.01], [1.326, 5.384, 14.246], [4.814, 6.773, 12.679], [0.968, 7.541, 18.223]]}, "run_times": ["melt and quench of 2 cells with the learned potential PET-MAD, 64 runs (163 atoms): 1,997 to 6,034 s each on 4 vCPUs (AMD EPYC, Intel Xeon).", "r²SCAN relaxation, 128 runs (163 atoms): 150 to 2,032 s each on 16 vCPUs (AMD EPYC, Intel Xeon).", "HSE06 single point, 4 runs (163 atoms): 460 to 1,134 s each on 16 vCPUs (AMD EPYC, Intel Xeon)."]}